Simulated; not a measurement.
{"formula": "CaMg2Pd2Ge2", "space_group": "R-3m", "property": "electric field gradients and quadrupole couplings", "method": {"name": "r²SCAN", "program": "our DFT code", "known_error": "In our tests on 74 crystals, 83 quadrupole couplings of various elements lay typically 10% from the measured ones, and within 25% four times in five, though small ones can be far off."}, "notes": ["The gradients are for atoms at rest. Vzz is the tensor's principal value of largest size. A coupling is the size of eQVzz/h, for the isotope's tabulated quadrupole moment Q (Stone, IAEA, INDC(NDS)-0833, 2021).", "The gradient at Pd is what is left of large parts that cancel. In our repeats of gradients over 0.3 × 10²¹ V/m² that passed our other checks, our DFT code's and VASP's sizes differed by over a quarter at 3 of 36 sites of Pd and 12 of 55 of Pt."], "caution": "Some of these results are doubtful; see the notes after them.", "values": {"sites": {"Ca": {"Vzz_1e21_V_per_m2": -0.33, "asymmetry": 0.0, "isotope": "43Ca", "quadrupole_coupling_size_MHz": 0.33, "highest_NQR_line_MHz": 0.071}, "Mg": {"Vzz_1e21_V_per_m2": 0.75, "asymmetry": 0.0, "Vzz_axis": "along c (towards a neighbouring Ge)", "isotope": "25Mg", "quadrupole_coupling_size_MHz": 3.6, "highest_NQR_line_MHz": 1.08}, "Pd": {"Vzz_1e21_V_per_m2": 3.42, "asymmetry": 0.0, "isotope": "105Pd", "quadrupole_coupling_size_MHz": 54.6, "highest_NQR_line_MHz": 16.4}, "Ge": {"Vzz_1e21_V_per_m2": null}}}, "structure": {"cell": {"a": 4.326, "c": 25.115}, "sites": [["Ca", "3a", 0, 0, 0], ["Mg", "6c", 0, 0, 0.1359], ["Pd", "6c", 0, 0, 0.426], ["Ge", "6c", 0, 0, 0.2531]], "relaxed_in": "r²SCAN", "starting_structure": "a calculated one from the Alexandria database"}, "ground_state": {"method": "r²SCAN", "program": "our DFT code", "energy_above_hull_meV_per_atom": 75, "magnetic_order": "none"}, "notes_on_the_results": {"notes": ["In 10²¹ V/m², Vzz comes out as +1.22 (asymmetry 0.00) at Ge. That isn't given as a value, since it changes much with the k-points.", "At Mg, a coarser mesh of k-points changes the gradient by 8%.", "At Ca and Pd, a coarser mesh of k-points may change the gradient by up to a quarter, or by 0.04 × 10²¹ V/m² where it is small."]}, "run_times": {"this_property": ["Our DFT code, r²SCAN single point with electric field gradients (7 atoms, 3,200 k-points): 14 s on 16 vCPUs (AMD EPYC).", "Our DFT code, r²SCAN single point with electric field gradients (7 atoms, 1,350 k-points): 20 s on 4 vCPUs (AMD EPYC).", "Together these used 5.1 vCPU-minutes."]}}